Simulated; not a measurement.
{"formula": "YSc2Rh", "space_group": "Immm", "property": "optical response and colour of a metal", "method": {"name": "r²SCAN", "program": "dft", "known_error": "In our tests on 21 metals, its reflectance near 633 nm missed the measured one by 4 percentage points in the median, but by 19 to 28 in copper, TiN and AuAl₂, and in an earlier test by 38 in VN."}, "notes": ["The spectrum is that of independent particles, without local fields or spin–orbit coupling. The free electrons' damping isn't calculated, but taken as 0.1 eV. The transitions between bands are smeared by 0.1 eV, and their lifetimes, which would smooth peaks and dips, are left out.", "A reflectance is a flat surface's at normal incidence, and the colour is that of its mirror reflection in daylight. They and ε are means over polarisations. The film is free-standing and has that mean ε, and the sunlight is AM1.5G. The sphere is far smaller than the wavelength, and a value for a range is a mean over photon energy. The dip is the lowest clear local minimum from 390 to 750 nm, and its place is only rough.", "The lowest plasmon is taken as the first energy at which ε₁ rises through zero with an ε₂ under 2, or under 5 if that zero is sharp. The strongest peak of energy loss can lie far higher. Over 8 eV ε₁ often grazes zero, so the plasmon can be many eV wide, and another zero could have counted. Its energy hasn't been tested against measurement."], "values": {"unscreened_plasma_energy_of_free_electrons_eV": 3.96, "least_unscreened_plasma_energy_over_polarisations_eV": 3.47, "polarisation_of_plasmon_and_onset": "along a", "lowest_plasmon_eV": 12.37, "interband_onset_eV": null, "reflectance_percent": {"450 nm": 44, "550 nm": 50, "633 nm": 52, "650 nm": 52}, "permittivity_at_633_nm": {"ε1": -2.4, "ε2": 16}, "dip_in_reflectance": {"wavelength_nm": 400, "reflectance_percent": 40}, "interband_ε2": {"0.5 eV": 44, "0.75 eV": 38, "1 eV": 26, "1.25 eV": 23, "1.5 eV": 20, "2 eV": 15, "3 eV": 9.5, "5 eV": 7.9}, "plasmonic_quality_−ε1/ε2_at_633_nm": 0.15, "colour_CIELAB": {"L*": 76, "a*": 0, "b*": 6, "C*": 6}, "sunlight_absorbed_by_an_opaque_piece_percent": 44, "daylight_through_a_10_nm_film_percent": 32, "width_of_hyperbolic_range_eV": 0.0, "absorption_of_a_small_sphere_in_water_um2_per_um3": {"400 to 700 nm": 21, "700 to 1350 nm": 6.7}, "mean_interband_ε2_from_800_to_2500_nm": 29}, "structure": {"cell": {"a": 3.432, "b": 5.073, "c": 10.337}, "sites": [["Y", "2a", 0, 0, 0], ["Sc", "4j", 0.5, 0, 0.2995], ["Rh", "2c", 0.5, 0.5, 0]], "relaxed_in": "r²SCAN", "starting_structure": "a calculated one from the Alexandria database"}, "ground_state": {"method": "r²SCAN", "program": "dft", "energy_above_hull_meV_per_atom": 61, "magnetic_order": "none"}, "notes_on_the_results": {"notes": ["The free electrons' plasma energy is 3.96 eV (4.6 along a, 3.7 along b and 3.5 along c). The plasmon is given for light polarised along a, where the crystal conducts best. That polarisation's ε₁ first rises through zero at 2.02 eV, but with an ε₂ of 11 that is too damped to count as a plasmon. The lowest zero that is sharp, or has little loss, is the plasmon at 12.37 eV.", "For light polarised along a, the ε₂ of the transitions between bands is already over 1 at 0.3 eV, the lowest energy that is looked at, so no onset is given. A clear window, in which it stays under 1 just above the plasmon, is looked for only where the plasmon lies under 5 eV.", "At 633 nm, by axis, ε is −0.80 + 11i along a, −0.57 + 15i along b and −5.8 + 23i along c. Depending on the polarisation, it reflects 45% along a, 50% along b and 61% along c, a contrast of 16 points.", "The absorption of a small sphere of it in water has no strong, clear peak between 0.5 and 5 eV, but rises to 66 μm² per μm³ by 5 eV. The sphere's plasmon needs ε₁ near −3.5 and a small ε₂.", "From 2.75 eV to 3.90 eV, ε₁ is negative for one polarisation and positive for another, and that is the widest of several such stretches. But to count as hyperbolic it has to be larger in size than ε₂ in both, and no such range is 0.05 eV wide. Within that stretch it comes nearest at 3.44 eV, where ε is 3.3 + 9.8i along a, 0.07 + 9.5i along b and −2.0 + 9.6i along c.", "The remaining notes are on the crystal's structure and ground state.", "Another structure of this formula, one from Alexandria in space group Pnma, lies 38 meV per atom below the crystal."]}, "run_times": {"this_property": ["r²SCAN single point with independent-particle optics (4 atoms, 648 k-points, 324-point k-mesh for the optics, 73 bands, k·p interpolation between the k-points): 76 s on 4 vCPUs (Intel Xeon)."]}}